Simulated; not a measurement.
{"formula": "BaHfN2", "space_group": "P4/nmm", "property": "point defect", "of": {"defect": "interstitial N"}, "method": {"name": "r²SCAN supercell at one k-point, searched from several starting structures in PBEsol, relaxed in VASP, given its energies by single points in our DFT code, corrected for its size, and set against HSE06's band edges", "program": "VASP 6.6.1 for the supercells' structures, with our DFT code for their energies, our DFT code for the band edges and the permittivity, and pydefect 0.10.1 for the correction", "known_error": "This sort of defect wasn't checked systematically, but donors' levels deeper than 0.1 eV were 0.4 eV from measured ones on average, and anion vacancies' 0.6 eV; formation energies were 0.5 eV off for Schottky and Frenkel pairs, nearly all in halides, and a like calculation of neutral oxygen vacancies was 0.8 eV off. All those tests but the oxygen vacancies' had VASP's energies for the supercells, and not our DFT code's. The cells weren't relaxed again in our DFT code, which would usually change the energies only slightly. A capture's relaxation and emission peak are more sensitive to that."}, "notes": ["Charges from +3 to −3 were calculated, in a supercell of 64 atoms whose images lie 11.7 Å apart. There, at one mean-value k-point, away from Γ, VASP relaxed 25 defect structures with PBEsol, and then, with r²SCAN, the best at each charge that the defect held. A relaxation stops, often at its first step in the second functional, once it is predicted to gain under 4 meV more in the first or 8 meV in the second, and that gain is counted. One that runs out of steps may have up to 50 meV left. The size correction (after Kumagai and Oba) uses a static permittivity of 20 to 31 by axis.", "N₂ is taken as no richer than at 1000 K and 1 bar, and all else is at 0 K.", "The remaining notes are on the crystal's structure and ground state.", "The gap in r²SCAN is typically 20 to 30% too narrow, by our tests."], "caution": "Some of these results are doubtful; see the notes after them.", "structure": {"origin_choice": 2, "cell": {"a": 4.132, "c": 8.394}, "sites": [["Ba", "2c", 0.25, 0.25, 0.3486], ["Hf", "2c", 0.25, 0.25, 0.9145], ["N", "2a", 0.75, 0.25, 0], ["N", "2c", 0.25, 0.25, 0.679]], "relaxed_in": "r²SCAN", "starting_structure": "a calculated one from the Materials Project"}, "values": {"host_band_gap_eV": 2.29, "stable_charges": [1, 0, -1], "further_charges_may_be_stable": true, "transition_levels": [{"charges": "+1/0", "above_valence_band_eV": 1.07, "below_conduction_band_eV": 1.21}, {"charges": "0/-1", "above_valence_band_eV": 1.24, "below_conduction_band_eV": 1.05}], "formation_energy_with_fermi_level_at_valence_band_top_eV": {"+1": 1.4, "0": 2.47, "-1": 3.71, "-2": 6.51, "-3": 8.48}, "formation_energy_with_fermi_level_in_mid_gap_eV": 2.47, "growth_for_these_energies": {"favours_the_defect": "most", "chemical_potentials_from_elements_at_0_K_eV": {"N": -1.03}, "in_equilibrium_with": ["N₂ gas at 1000 K and 1 bar"]}, "opposite_growth": {"chemical_potentials_from_elements_at_0_K_eV": {"N": -2.47}, "in_equilibrium_with": ["elemental Ba", "solid HfN from OQMD"], "adds_to_formation_energy_eV": 1.44}, "unpaired_electrons": {"+1": 2, "0": 1, "-1": 0}, "capture_of_a_carrier": {"charge_before": 1, "captures": "electron", "zero_phonon_line_eV": 1.21, "relaxation_energy_eV": 0.55, "mean_phonon_energy_meV": 89, "huang_rhys_factor": null, "classical_barrier_to_nonradiative_capture_eV": 0.2, "emission_peak_if_radiative_eV": 0.66, "emission_width_at_300_K_eV": 0.54}}, "ground_state": {"method": "r²SCAN", "program": "our DFT code", "energy_above_hull_meV_per_atom": 0, "magnetic_order": "none"}, "notes_on_the_results": {"notes": ["Aligned by the mean electrostatic potential, HSE06's valence-band top lies 0.46 eV below r²SCAN's, and its conduction-band bottom 0.12 eV above r²SCAN's, whose gap is 1.70 eV with the supercell's settings. These values leave out spin–orbit coupling, which narrows the ground state's gap by 0.07 eV. Unless it is said below, a deep level stays put while those edges move, so its depth changes by that edge's shift.", "The formation energies and levels are from single points in our DFT code with r²SCAN, at the same k-point, on the structures that VASP relaxed: the perfect cell's and the defect's at charges of +3, +2, +1, 0, −1, −2 and −3, and also as the trapped hole distorts it. The elements' energies are our DFT code's too, as the chemical potentials are. The structures, the spins, the orbitals that decide which states count and the relaxation that follows a capture are VASP's. So are r²SCAN's own gap and band edges above.", "At a charge of −1, it has 1 N at 1.34 Å. At a charge of 0, with one unpaired electron and 68% of the atoms' spin on two N, it has 1 N at 1.29 Å. At a charge of +1, with two unpaired electrons and 70% of the atoms' spin on two N, it has 1 N at 1.23 Å. At a charge of +3, it has 1 N at 1.18 Å.", "At a charge of −3 it or the atoms near it can rearrange, but the best such structure that was found misses being stable by 0.20 eV where it comes nearest: it has 2 Hf at 2.05 Å and 2 Ba at 2.54 to 2.71 Å, and one N atom has moved 1.2 Å away from it.", "From its element at 0 K, whatever else that would form, it costs 1.03 eV less.", "At a charge of +1 the defect can capture an electron from the conduction-band bottom, which frees 1.21 eV. The atoms then move, by 2.7 amu^½ Å in mass-weighted distance, and give 0.55 eV to phonons, so the emission peaks at 0.66 eV. Of that relaxation, 0.23 eV is the correction for the cell's size, mostly for the ions' polarisation beyond it. The motion and its forces are only those within the cell. By the forces that set off that motion, the phonons' mean energy is 89 meV, and so the Huang–Rhys factor is 6.2. That makes the band 0.52 eV wide at half its height in the cold, and 0.54 eV at 300 K. The two states' parabolas cross 0.20 eV up, which is the classical barrier to capture without light. Any error in HSE06's gap passes into these energies. Stiff modes rule the phonons' mean energy, and far softer ones the atoms' motion, so that Huang–Rhys factor can't be trusted. In our tests in GaN, this method's emission peaks were 0.15 to 0.9 eV too low.", "The search stops at a charge of +3, though the defect has more electrons to lose. So a level may be missing, and the formation energy too high where the Fermi level is low.", "At a charge of +3, but for the move of the valence-band top to HSE06's, holes are bound hardly more deeply than in the perfect crystal, if at all, and may lie on the host. So that charge isn't counted. The charge +2 misses being stable by 0.33 eV. But its hole is taken to move with the valence-band top from r²SCAN to HSE06, which adds 0.46 eV, while those at +3 aren't, in much the same structure. So it may be stable, and its energy and levels aren't settled. Whether a charge more positive than +1 is stable isn't known, since that turns on an energy that this method can't give.", "These numbers aren't settled, and are only for information. With the Fermi level at the valence-band top, the formation energy came out at 1.26 eV at a charge of +3 and 1.66 eV at +2. Counted from the valence-band top, the runs put the level (+3/+1) at 0.07 eV.", "The charge 0 is stable by only 0.08 eV, which is within this method's error, so it may not be stable at all. Each charge's spin was chosen in PBEsol, at a k-point that splits degenerate levels, so a higher one may be the true one. Only its likeliest places were calculated, so a lower one may have been missed. Only the nearest neighbours are listed, so longer bonds may be left out."]}, "run_times": {"this_property": ["Our DFT code, r²SCAN single point, 10 runs: from 10 s (8 atoms, 64 k-points) to 1.8 min (65 atoms, 1 k-point, spin-polarised) on 4 vCPUs (Intel Xeon), summing to 10 min.", "Our DFT code, HSE06 single point with band energies (8 atoms, 64 k-points, bands at 1 k-point): 25 s on 16 vCPUs (AMD EPYC).", "Our DFT code, r²SCAN single point with band energies, 2 runs (8 atoms, 128 k-points): 8 s (bands at 4 k-points) and 9 s (bands at 18 k-points) on 4 vCPUs.", "Our DFT code, r²SCAN DFPT Γ-point phonons, permittivity and Born charges with their ground state (8 atoms, 100 k-points, further k-points of its own for the field's response): 25 s on 16 vCPUs (AMD EPYC).", "pydefect, finite-size charge corrections, 36 runs: 2 to 3 s each on 4 vCPUs, summing to 75 s.", "Its runs, timed or not, include those on the perfect crystal, and any on an element, but not those behind its hull of competing phases."]}}